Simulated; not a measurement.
{"formula": "Ra2GdSbO6", "space_group": "Fm-3m", "property": "Mössbauer parameters", "of": {"nucleus": "121Sb"}, "method": {"name": "r²SCAN", "program": "dft", "known_error": "In our tests its isomer shifts missed 16 measured ones by 0.5 mm/s on average, and its quadrupole couplings missed 83 measured ones of various elements, three of them Sb's, by 10% in the median."}, "notes": ["The parameters are for atoms at rest. Velocities are for the γ ray of 37.13 keV.", "The hyperfine field rests on the calculated magnetic order, leaves out its orbital and dipolar parts, and isn't given as a value. At Sb in Pd₂MnSb it was 15% too large (Phys. Rev. C 13, OSTI 7362589).", "The isomer shift is against InSb, from the density at the nucleus by a straight line that is fitted to the measured shifts of 16 sites. In our tests that line put InSb itself at +0.47 mm/s, and not at zero. How well it ranks similar crystals hasn't been tested.", "The values leave out spin–orbit coupling.", "The remaining notes are on the crystal's structure and ground state.", "Nearly all the compounds of Ra from which the hull is built are copies of like elements' compounds, so a missing competing phase is likelier than usual.", "The gap in r²SCAN is typically 20 to 30% too narrow, by our tests.", "r²SCAN can choose the wrong magnetic order, or give one to a crystal that really has none."], "caution": "The crystal's structure or ground state is in some doubt; see the notes after the results.", "values": {"sites": {"Sb": {"isomer_shift_mm_per_s": 8.07, "quadrupole_coupling_mm_per_s": 0, "contact_hyperfine_field_T": null}}}, "structure": {"cell": {"a": 8.578}, "sites": [["Ra", "8c", 0.25, 0.25, 0.25], ["Gd", "4a", 0, 0, 0], ["Sb", "4b", 0.5, 0.5, 0.5], ["O", "24e", 0.2661, 0, 0]], "relaxed_in": "r²SCAN", "starting_structure": "a guess, made by putting other elements into another crystal's structure, with its cell estimated from like compounds, by learned potentials and a fit to DFT's volumes"}, "ground_state": {"method": "r²SCAN", "program": "dft", "energy_above_hull_meV_per_atom": 0, "magnetic_order": "ferromagnetic", "kind_of_order_is_decided_in_this_method": false}, "notes_on_the_results": {"notes": ["At Sb the calculation gives a contact hyperfine field of +2.0 T, counted as positive along the crystal's net spin moment.", "By Löwdin's projections, Sb's valence shell holds 0.95 s and 1.79 p electrons. These counts move charge from anions to cations, so they compare only between sites with like neighbours, and to about 0.03 electron. In a few test crystals an s electron was worth about −19 mm/s of shift, and a p electron +1.", "The remaining notes are on the crystal's structure and ground state.", "The magnetic order is undecided, since the lowest states are too close to rank with confidence.", "The gap depends on the order: in r²SCAN and on the same k-points, another state, with opposed spins and no net moment, has a gap that is 0.09 eV wider."]}, "run_times": {"this_property": ["r²SCAN single point with electric field gradients (10 atoms, 6×6×6 k-mesh, spin-polarised): 36 s on 4 vCPUs (Intel Xeon).", "r²SCAN single point (10 atoms, 6×6×6 k-mesh, spin-polarised): 40 s on 4 vCPUs (Intel Xeon).", "Together these used 5.1 vCPU-minutes."]}}